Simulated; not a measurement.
{"material": "amorphous Zr₀.₈Mg₀.₂O₁.₈ on 4H-SiC", "family": "amorphous insulators on GaN and silicon carbide", "design": {"channel": "4H-SiC", "host": "Zr", "guest": "Mg", "share": 0.2, "nitrogen": 0}, "what": "one periodic stack of amorphous Zr₀.₈Mg₀.₂O₁.₈ and 4H-SiC(0001), with two interfaces", "formula": "Mg7Zr28C120H24O75Si120", "method": "Quenched from the melt with the learned potential PET-MAD, and partly relaxed in r²SCAN with the channel's inner planes held. The barriers use this stack's line-up, HSE06 edges for the channel, and dielectric-dependent PBE0 edges for the vibrating glass. The channel is two mirrored halves, whose backs are capped with hydrogen and face each other across a gap.", "check_against_measurements": {"summary": "Barriers for holes were compared with 18 photoemission values from three groups, mostly of simple oxides on GaN. A change of insulator within one group's values was 0.63 eV off, against 1.03 eV for predicting no change, but among the metal oxides alone it was hardly better than predicting no change. Barriers for electrons failed the same check (1.6 eV off, no better than no change), and oxynitrides, the interface's own dipole and the other properties are unchecked.", "properties": {"barrier for holes": {"bar": "missed, with an error in a change of 0.63 eV, where 0.5 was allowed and predicting no change gives 1.03", "least_change_taken_as_resolved": "0.65 eV"}}, "failed": {"barrier for electrons": "an error in a change of 1.63 eV, against a bar of 0.50 and 1.60 for predicting no change"}}, "known_limit": "Against 12 measured cases on GaN and SiC, ten of this method's conduction edges were within about 0.8 eV, as often high as low. MgO's was about 3 eV too low, and that of an oxide of Al and Ti 1.5 eV too high. So a change in the barrier for electrons between insulators was no better than predicting none.", "caveats": ["By our own rule, a cell is partly crystallised if its cations' strongest Bragg peak is over half a perfect crystal's. Glassy ones have 0.15 to 0.4 of it, and some lie between.", "The hybrid's gaps of these glasses can miss those of real films by about 2 eV either way. Silica's is 9.9 eV against a measured 8.9 (Afanas'ev and Stesmans, 2000), and MgO's barriers on GaN are 2.3 eV for holes and 0.1 for electrons, against a measured 1.2 and 2.8 (Supardan and colleagues, 2019)."], "quench_ps": 13.8, "partly_crystallised": false, "strongest_bragg_peak_of_the_cations": 0.33, "barriers_ev": {"electrons": 0.787, "holes": 1.953}, "r2scan_gap_at_one_k_point_ev": 2.81, "largest_force_left_ev_angstrom": 0.09, "structure_from_learned_potential": {"lattice_angstrom": [[9.228, 5.328, 0.0], [-9.228, 5.328, 0.0], [0.0, 0.0, 43.665]], "sites_fractional": [["Si", 0.9995, 0.497, 0.6266], ["Si", 0.1661, 0.8312, 0.6275], ["Si", 0.001, 0.0014, 0.6262], ["Si", 0.1703, 0.3334, 0.627], ["Si", 0.331, 0.6657, 0.6289], ["Si", 0.3331, 0.1651, 0.6273], ["Si", 0.5017, 0.5002, 0.629], ["Si", 0.6697, 0.8363, 0.6272], ["Si", 0.498, 0.9995, 0.6278], ["Si", 0.6697, 0.3371, 0.629], ["Si", 0.834, 0.6708, 0.6274], ["Si", 0.8352, 0.1653, 0.6266], ["C", 0.1662, 0.6656, 0.613], ["C", 0.3323, 0.9989, 0.6135], ["C", 0.1694, 0.1676, 0.6128], ["C", 0.3359, 0.5016, 0.6142], ["C", 0.4989, 0.8329, 0.6143], ["C", 0.5007, 0.333, 0.6141], ["C", 0.6657, 0.6665, 0.6135], ["C", 0.8344, 0.0009, 0.6118], ["C", 0.667, 0.1675, 0.6144], ["C", 0.8343, 0.5022, 0.6136], ["C", 0.0015, 0.8337, 0.6131], ["C", 0.002, 0.3317, 0.613], ["Si", 0.1666, 0.6666, 0.5699], ["Si", 0.333, 0.9998, 0.5699], ["Si", 0.1673, 0.167, 0.5697], ["Si", 0.3341, 0.5006, 0.5704], ["Si", 0.4995, 0.8331, 0.5704], ["Si", 0.5002, 0.3334, 0.5704], ["Si", 0.6661, 0.6663, 0.5701], ["Si", 0.8334, 0.0002, 0.5694], ["Si", 0.6665, 0.1668, 0.5704], ["Si", 0.8333, 0.5005, 0.5701], ["Si", 0.0001, 0.8329, 0.5698], ["Si", 0.0005, 0.3329, 0.5697], ["C", 0.1667, 0.5, 0.5556], ["C", 0.3333, 0.8333, 0.5556], ["C", 0.1667, 1.0, 0.5556], ["C", 0.3333, 0.3333, 0.5556], ["C", 0.5, 0.6667, 0.5556], ["C", 0.5, 0.1667, 0.5556], ["C", 0.6667, 0.5, 0.5556], ["C", 0.8333, 0.8333, 0.5556], ["C", 0.6667, 1.0, 0.5556], ["C", 0.8333, 0.3333, 0.5556], ["C", 0.0, 0.6667, 0.5556], ["C", 0.0, 0.1667, 0.5556], ["Si", 0.1667, 0.5, 0.5123], ["Si", 0.3333, 0.8333, 0.5123], ["Si", 0.1667, 1.0, 0.5123], ["Si", 0.3333, 0.3333, 0.5123], ["Si", 0.5, 0.6667, 0.5123], ["Si", 0.5, 0.1667, 0.5123], ["Si", 0.6667, 0.5, 0.5123], ["Si", 0.8333, 0.8333, 0.5123], ["Si", 0.6667, 1.0, 0.5123], ["Si", 0.8333, 0.3333, 0.5123], ["Si", 0.0, 0.6667, 0.5123], ["Si", 0.0, 0.1667, 0.5123], ["C", 0.1667, 0.6667, 0.4978], ["C", 0.3333, 0.0, 0.4978], ["C", 0.1667, 0.1667, 0.4978], ["C", 0.3333, 0.5, 0.4978], ["C", 0.5, 0.8333, 0.4978], ["C", 0.5, 0.3333, 0.4978], ["C", 0.6667, 0.6667, 0.4978], ["C", 0.8333, 0.0, 0.4978], ["C", 0.6667, 0.1667, 0.4978], ["C", 0.8333, 0.5, 0.4978], ["C", 0.0, 0.8333, 0.4978], ["C", 0.0, 0.3333, 0.4978], ["Si", 0.1667, 0.6667, 0.4546], ["Si", 0.3333, 0.0, 0.4546], ["Si", 0.1667, 0.1667, 0.4546], ["Si", 0.3333, 0.5, 0.4546], ["Si", 0.5, 0.8333, 0.4546], ["Si", 0.5, 0.3333, 0.4546], ["Si", 0.6667, 0.6667, 0.4546], ["Si", 0.8333, 0.0, 0.4546], ["Si", 0.6667, 0.1667, 0.4546], ["Si", 0.8333, 0.5, 0.4546], ["Si", 0.0, 0.8333, 0.4546], ["Si", 0.0, 0.3333, 0.4546], ["C", 1.0, 0.5, 0.4403], ["C", 0.1667, 0.8333, 0.4403], ["C", 0.0, 0.0, 0.4403], ["C", 0.1667, 0.3333, 0.4403], ["C", 0.3333, 0.6667, 0.4403], ["C", 0.3333, 0.1667, 0.4403], ["C", 0.5, 0.5, 0.4403], ["C", 0.6667, 0.8333, 0.4403], ["C", 0.5, 1.0, 0.4403], ["C", 0.6667, 0.3333, 0.4403], ["C", 0.8333, 0.6667, 0.4403], ["C", 0.8333, 0.1667, 0.4403], ["Si", 1.0, 0.5, 0.3969], ["Si", 0.1667, 0.8333, 0.3969], ["Si", 0.0, 0.0, 0.3969], ["Si", 0.1667, 0.3333, 0.3969], ["Si", 0.3333, 0.6667, 0.3969], ["Si", 0.3333, 0.1667, 0.3969], ["Si", 0.5, 0.5, 0.3969], ["Si", 0.6667, 0.8333, 0.3969], ["Si", 0.5, 1.0, 0.3969], ["Si", 0.6667, 0.3333, 0.3969], ["Si", 0.8333, 0.6667, 0.3969], ["Si", 0.8333, 0.1667, 0.3969], ["C", 0.1667, 0.6667, 0.3825], ["C", 0.3333, 0.0, 0.3825], ["C", 0.1667, 0.1667, 0.3825], ["C", 0.3333, 0.5, 0.3825], ["C", 0.5, 0.8333, 0.3825], ["C", 0.5, 0.3333, 0.3825], ["C", 0.6667, 0.6667, 0.3825], ["C", 0.8333, 0.0, 0.3825], ["C", 0.6667, 0.1667, 0.3825], ["C", 0.8333, 0.5, 0.3825], ["C", 0.0, 0.8333, 0.3825], ["C", 0.0, 0.3333, 0.3825], ["H", 0.1667, 0.6667, 0.358], ["H", 0.3333, 0.0, 0.358], ["H", 0.1667, 0.1667, 0.358], ["H", 0.3333, 0.5, 0.358], ["H", 0.5, 0.8333, 0.358], ["H", 0.5, 0.3333, 0.358], ["H", 0.6667, 0.6667, 0.358], ["H", 0.8333, 0.0, 0.358], ["H", 0.6667, 0.1667, 0.358], ["H", 0.8333, 0.5, 0.358], ["H", 0.0, 0.8333, 0.358], ["H", 0.0, 0.3333, 0.358], ["Si", 0.0012, 0.5033, 0.9995], ["Si", 0.1664, 0.8367, 0.0002], ["Si", 0.0028, 0.0054, 0.0002], ["Si", 0.1689, 0.3417, 0.0013], ["Si", 0.3361, 0.6732, 0.0006], ["Si", 0.3347, 0.1741, 0.9983], ["Si", 0.503, 0.507, 0.9984], ["Si", 0.6696, 0.8376, 0.0002], ["Si", 0.5019, 0.0041, 0.999], ["Si", 0.6702, 0.3403, 0.9983], ["Si", 0.8354, 0.6715, 0.9999], ["Si", 0.8339, 0.1697, 0.0007], ["C", 0.1677, 0.6705, 0.0141], ["C", 0.3345, 0.005, 0.013], ["C", 0.1687, 0.1722, 0.0141], ["C", 0.3373, 0.5066, 0.0142], ["C", 0.5026, 0.8389, 0.0144], ["C", 0.502, 0.3387, 0.013], ["C", 0.6686, 0.6703, 0.0141], ["C", 0.8361, 0.004, 0.0144], ["C", 0.667, 0.1712, 0.0136], ["C", 0.8353, 0.5046, 0.0138], ["C", 0.0013, 0.8378, 0.0143], ["C", 0.0001, 0.3368, 0.0147], ["Si", 0.1666, 0.6672, 0.0576], ["Si", 0.3338, 0.0011, 0.0571], ["Si", 0.1672, 0.1675, 0.0575], ["Si", 0.3345, 0.5012, 0.0576], ["Si", 0.5005, 0.8344, 0.0576], ["Si", 0.5004, 0.3343, 0.0569], ["Si", 0.6667, 0.6668, 0.0574], ["Si", 0.8339, 0.0006, 0.0577], ["Si", 0.6664, 0.1675, 0.0573], ["Si", 0.8334, 0.5005, 0.0573], ["Si", 0.0001, 0.8339, 0.0577], ["Si", 0.9997, 0.3338, 0.0578], ["C", 0.1667, 0.5, 0.072], ["C", 0.3333, 0.8333, 0.072], ["C", 0.1667, 1.0, 0.072], ["C", 0.3333, 0.3333, 0.072], ["C", 0.5, 0.6667, 0.072], ["C", 0.5, 0.1667, 0.072], ["C", 0.6667, 0.5, 0.072], ["C", 0.8333, 0.8333, 0.072], ["C", 0.6667, 1.0, 0.072], ["C", 0.8333, 0.3333, 0.072], ["C", 0.0, 0.6667, 0.072], ["C", 0.0, 0.1667, 0.072], ["Si", 0.1667, 0.5, 0.1153], ["Si", 0.3333, 0.8333, 0.1153], ["Si", 0.1667, 1.0, 0.1153], ["Si", 0.3333, 0.3333, 0.1153], ["Si", 0.5, 0.6667, 0.1153], ["Si", 0.5, 0.1667, 0.1153], ["Si", 0.6667, 0.5, 0.1153], ["Si", 0.8333, 0.8333, 0.1153], ["Si", 0.6667, 1.0, 0.1153], ["Si", 0.8333, 0.3333, 0.1153], ["Si", 0.0, 0.6667, 0.1153], ["Si", 0.0, 0.1667, 0.1153], ["C", 0.1667, 0.6667, 0.1298], ["C", 0.3333, 0.0, 0.1298], ["C", 0.1667, 0.1667, 0.1298], ["C", 0.3333, 0.5, 0.1298], ["C", 0.5, 0.8333, 0.1298], ["C", 0.5, 0.3333, 0.1298], ["C", 0.6667, 0.6667, 0.1298], ["C", 0.8333, 0.0, 0.1298], ["C", 0.6667, 0.1667, 0.1298], ["C", 0.8333, 0.5, 0.1298], ["C", 0.0, 0.8333, 0.1298], ["C", 0.0, 0.3333, 0.1298], ["Si", 0.1667, 0.6667, 0.173], ["Si", 0.3333, 0.0, 0.173], ["Si", 0.1667, 0.1667, 0.173], ["Si", 0.3333, 0.5, 0.173], ["Si", 0.5, 0.8333, 0.173], ["Si", 0.5, 0.3333, 0.173], ["Si", 0.6667, 0.6667, 0.173], ["Si", 0.8333, 0.0, 0.173], ["Si", 0.6667, 0.1667, 0.173], ["Si", 0.8333, 0.5, 0.173], ["Si", 0.0, 0.8333, 0.173], ["Si", 0.0, 0.3333, 0.173], ["C", 1.0, 0.5, 0.1873], ["C", 0.1667, 0.8333, 0.1873], ["C", 0.0, 0.0, 0.1873], ["C", 0.1667, 0.3333, 0.1873], ["C", 0.3333, 0.6667, 0.1873], ["C", 0.3333, 0.1667, 0.1873], ["C", 0.5, 0.5, 0.1873], ["C", 0.6667, 0.8333, 0.1873], ["C", 0.5, 1.0, 0.1873], ["C", 0.6667, 0.3333, 0.1873], ["C", 0.8333, 0.6667, 0.1873], ["C", 0.8333, 0.1667, 0.1873], ["Si", 1.0, 0.5, 0.2306], ["Si", 0.1667, 0.8333, 0.2306], ["Si", 0.0, 0.0, 0.2306], ["Si", 0.1667, 0.3333, 0.2306], ["Si", 0.3333, 0.6667, 0.2306], ["Si", 0.3333, 0.1667, 0.2306], ["Si", 0.5, 0.5, 0.2306], ["Si", 0.6667, 0.8333, 0.2306], ["Si", 0.5, 1.0, 0.2306], ["Si", 0.6667, 0.3333, 0.2306], ["Si", 0.8333, 0.6667, 0.2306], ["Si", 0.8333, 0.1667, 0.2306], ["C", 0.1667, 0.6667, 0.2451], ["C", 0.3333, 0.0, 0.2451], ["C", 0.1667, 0.1667, 0.2451], ["C", 0.3333, 0.5, 0.2451], ["C", 0.5, 0.8333, 0.2451], ["C", 0.5, 0.3333, 0.2451], ["C", 0.6667, 0.6667, 0.2451], ["C", 0.8333, 0.0, 0.2451], ["C", 0.6667, 0.1667, 0.2451], ["C", 0.8333, 0.5, 0.2451], ["C", 0.0, 0.8333, 0.2451], ["C", 0.0, 0.3333, 0.2451], ["H", 0.1667, 0.6667, 0.2696], ["H", 0.3333, 0.0, 0.2696], ["H", 0.1667, 0.1667, 0.2696], ["H", 0.3333, 0.5, 0.2696], ["H", 0.5, 0.8333, 0.2696], ["H", 0.5, 0.3333, 0.2696], ["H", 0.6667, 0.6667, 0.2696], ["H", 0.8333, 0.0, 0.2696], ["H", 0.6667, 0.1667, 0.2696], ["H", 0.8333, 0.5, 0.2696], ["H", 0.0, 0.8333, 0.2696], ["H", 0.0, 0.3333, 0.2696], ["O", 0.6741, 0.3486, 0.9606], ["O", 0.5555, 0.6026, 0.8973], ["O", 0.3148, 0.3722, 0.9088], ["Mg", 0.2761, 0.2938, 0.8144], ["Zr", 0.6639, 0.4973, 0.8091], ["Zr", 0.3148, 0.9893, 0.6989], ["O", 0.5339, 0.3859, 0.7205], ["O", 0.5132, 0.0902, 0.7206], ["Zr", 0.7128, 0.2906, 0.8681], ["Mg", 0.326, 0.7403, 0.8623], ["Zr", 0.9665, 0.7373, 0.7527], ["O", 0.9246, 0.2947, 0.7868], ["O", 0.994, 0.2493, 0.8442], ["O", 0.7035, 0.1323, 0.8399], ["O", 0.5014, 0.4879, 0.6671], ["O", 0.9445, 0.084, 0.7181], ["O", 0.122, 0.7865, 0.9025], ["O", 0.002, 0.4867, 0.6639], ["O", 0.281, 0.1958, 0.856], ["Zr", 0.0936, 0.0764, 0.7502], ["Zr", 0.237, 0.9977, 0.8729], ["O", 0.3443, 0.7717, 0.8113], ["O", 0.8268, 0.6831, 0.6653], ["Mg", 0.9721, 0.8684, 0.8111], ["Mg", 0.964, 0.101, 0.8767], ["Zr", 0.8494, 0.8852, 0.6952], ["O", 0.4897, 0.0028, 0.6659], ["O", 0.3393, 0.6829, 0.9629], ["O", 0.587, 0.3494, 0.9022], ["O", 0.8273, 0.1656, 0.9629], ["O", 0.7087, 0.1777, 0.9103], ["O", 0.8795, 0.9335, 0.772], ["Zr", 0.8777, 0.0925, 0.8072], ["Zr", 0.1678, 0.2045, 0.9344], ["Zr", 0.9947, 0.835, 0.9316], ["O", 0.8389, 0.1656, 0.6646], ["O", 0.5309, 0.7726, 0.8468], ["O", 0.9064, 0.5675, 0.7183], ["Zr", 0.0173, 0.2788, 0.6985], ["Mg", 0.6819, 0.5254, 0.9335], ["O", 0.5014, 0.0034, 0.9608], ["O", 0.6758, 0.8471, 0.9631], ["O", 0.1586, 0.8316, 0.962], ["O", 0.1735, 0.8272, 0.6656], ["O", 0.0327, 0.8985, 0.7181], ["Zr", 0.7167, 0.5192, 0.6968], ["O", 0.07, 0.8478, 0.8472], ["O", 0.4682, 0.4916, 0.8355], ["O", 0.2618, 0.6315, 0.9047], ["Zr", 0.5155, 0.9825, 0.8187], ["O", 0.999, 0.4938, 0.9622], ["O", 0.2314, 0.4593, 0.8079], ["O", 0.6714, 0.9132, 0.7186], ["O", 0.8526, 0.4534, 0.836], ["Zr", 0.5005, 0.2277, 0.7585], ["O", 0.3273, 0.157, 0.6661], ["Zr", 0.91, 0.4152, 0.7533], ["O", 0.1924, 0.2914, 0.7245], ["O", 0.6083, 0.6414, 0.7888], ["O", 0.8216, 0.2543, 0.7196], ["O", 0.3311, 0.1835, 0.9604], ["Zr", 0.3083, 0.8256, 0.9296], ["O", 0.8403, 0.6786, 0.962], ["O", 0.3595, 0.0244, 0.9121], ["Zr", 0.9556, 0.6431, 0.8668], ["O", 0.6876, 0.8534, 0.6639], ["O", 0.0882, 0.0278, 0.9035], ["O", 0.1197, 0.9139, 0.7745], ["Zr", 0.9119, 0.3395, 0.93], ["Zr", 0.6657, 0.0721, 0.6978], ["O", 0.4515, 0.052, 0.7838], ["O", 0.7106, 0.3824, 0.7698], ["O", 0.3018, 0.1325, 0.7285], ["O", 0.3857, 0.9523, 0.8559], ["Zr", 0.7008, 0.7715, 0.8685], ["O", 0.244, 0.8069, 0.7238], ["O", 0.8698, 0.9489, 0.8397], ["O", 0.4393, 0.7184, 0.7624], ["O", 0.7508, 0.7045, 0.7258], ["O", 0.6799, 0.3563, 0.6663], ["O", 0.0119, 0.2396, 0.9122], ["O", 0.172, 0.3519, 0.9638], ["O", 0.31, 0.6589, 0.6665], ["Zr", 0.4574, 0.3843, 0.8738], ["O", 0.0615, 0.6103, 0.7702], ["O", 0.5098, 0.5219, 0.9605], ["O", 0.7624, 0.6397, 0.8471], ["O", 0.0934, 0.468, 0.7215], ["Mg", 0.516, 0.1869, 0.9354], ["O", 0.9995, 0.0022, 0.6629], ["Zr", 0.0419, 0.4348, 0.8245], ["Zr", 0.6839, 0.9864, 0.9309], ["Zr", 0.4274, 0.6351, 0.8073], ["O", 0.5745, 0.3227, 0.8428], ["O", 0.8566, 0.6689, 0.7911], ["Zr", 0.3983, 0.5851, 0.9268], ["O", 0.8857, 0.4512, 0.8952], ["O", 0.0943, 0.154, 0.7931], ["O", 0.499, 0.8341, 0.9136], ["O", 0.0137, 0.0085, 0.9619], ["O", 0.6662, 0.9571, 0.7913], ["O", 0.1792, 0.3292, 0.6651], ["O", 0.7895, 0.9419, 0.8984], ["Mg", 0.2793, 0.7756, 0.7687], ["Zr", 0.1475, 0.6364, 0.6933], ["O", 0.4418, 0.3276, 0.787], ["Zr", 0.6574, 0.807, 0.7586], ["Zr", 0.3486, 0.3183, 0.6967], ["O", 0.8446, 0.7025, 0.9022], ["O", 0.1217, 0.6095, 0.8514]]}, "structure_after_r2scan": {"lattice_angstrom": [[9.228, 5.328, 0.0], [-9.228, 5.328, 0.0], [0.0, 0.0, 43.665]], "sites_fractional": [["Si", 0.9976, 0.4958, 0.6263], ["Si", 0.1647, 0.8283, 0.6277], ["Si", 0.9992, 0.9987, 0.6267], ["Si", 0.1684, 0.3309, 0.6273], ["Si", 0.33, 0.663, 0.6288], ["Si", 0.3317, 0.1622, 0.6275], ["Si", 0.4994, 0.497, 0.6294], ["Si", 0.6681, 0.8363, 0.6276], ["Si", 0.4965, 0.9968, 0.6276], ["Si", 0.668, 0.3343, 0.6287], ["Si", 0.8319, 0.6685, 0.6277], ["Si", 0.8341, 0.1638, 0.6267], ["C", 0.1653, 0.6637, 0.6129], ["C", 0.3309, 0.9967, 0.6135], ["C", 0.1676, 0.1651, 0.6131], ["C", 0.3343, 0.499, 0.6143], ["C", 0.4976, 0.8308, 0.6142], ["C", 0.499, 0.3306, 0.6142], ["C", 0.664, 0.6655, 0.6141], ["C", 0.8337, 0.9994, 0.612], ["C", 0.6657, 0.1654, 0.6143], ["C", 0.8325, 0.5007, 0.6135], ["C", 0.0001, 0.8315, 0.6134], ["C", 0.0008, 0.3306, 0.6131], ["Si", 0.1665, 0.6663, 0.5699], ["Si", 0.3327, 0.9993, 0.57], ["Si", 0.1669, 0.1665, 0.5699], ["Si", 0.3338, 0.5001, 0.5705], ["Si", 0.4993, 0.8326, 0.5704], ["Si", 0.4998, 0.3329, 0.5705], ["Si", 0.6657, 0.6662, 0.5704], ["Si", 0.8333, 0.9999, 0.5695], ["Si", 0.6663, 0.1664, 0.5704], ["Si", 0.833, 0.5004, 0.5701], ["Si", 0.9999, 0.8325, 0.57], ["Si", 0.0004, 0.3326, 0.5698], ["C", 0.1667, 0.5, 0.5556], ["C", 0.3333, 0.8333, 0.5556], ["C", 0.1667, 1.0, 0.5556], ["C", 0.3333, 0.3333, 0.5556], ["C", 0.5, 0.6667, 0.5556], ["C", 0.5, 0.1667, 0.5556], ["C", 0.6667, 0.5, 0.5556], ["C", 0.8333, 0.8333, 0.5556], ["C", 0.6667, 1.0, 0.5556], ["C", 0.8333, 0.3333, 0.5556], ["C", 0.0, 0.6667, 0.5556], ["C", 0.0, 0.1667, 0.5556], ["Si", 0.1667, 0.5, 0.5123], ["Si", 0.3333, 0.8333, 0.5123], ["Si", 0.1667, 1.0, 0.5123], ["Si", 0.3333, 0.3333, 0.5123], ["Si", 0.5, 0.6667, 0.5123], ["Si", 0.5, 0.1667, 0.5123], ["Si", 0.6667, 0.5, 0.5123], ["Si", 0.8333, 0.8333, 0.5123], ["Si", 0.6667, 1.0, 0.5123], ["Si", 0.8333, 0.3333, 0.5123], ["Si", 0.0, 0.6667, 0.5123], ["Si", 0.0, 0.1667, 0.5123], ["C", 0.1667, 0.6667, 0.4978], ["C", 0.3333, 0.0, 0.4978], ["C", 0.1667, 0.1667, 0.4978], ["C", 0.3333, 0.5, 0.4978], ["C", 0.5, 0.8333, 0.4978], ["C", 0.5, 0.3333, 0.4978], ["C", 0.6667, 0.6667, 0.4978], ["C", 0.8333, 0.0, 0.4978], ["C", 0.6667, 0.1667, 0.4978], ["C", 0.8333, 0.5, 0.4978], ["C", 0.0, 0.8333, 0.4978], ["C", 0.0, 0.3333, 0.4978], ["Si", 0.1667, 0.6667, 0.4546], ["Si", 0.3333, 0.0, 0.4546], ["Si", 0.1667, 0.1667, 0.4546], ["Si", 0.3333, 0.5, 0.4546], ["Si", 0.5, 0.8333, 0.4546], ["Si", 0.5, 0.3333, 0.4546], ["Si", 0.6667, 0.6667, 0.4546], ["Si", 0.8333, 0.0, 0.4546], ["Si", 0.6667, 0.1667, 0.4546], ["Si", 0.8333, 0.5, 0.4546], ["Si", 0.0, 0.8333, 0.4546], ["Si", 0.0, 0.3333, 0.4546], ["C", 1.0, 0.5, 0.4403], ["C", 0.1667, 0.8333, 0.4403], ["C", 0.0, 0.0, 0.4403], ["C", 0.1667, 0.3333, 0.4403], ["C", 0.3333, 0.6667, 0.4403], ["C", 0.3333, 0.1667, 0.4403], ["C", 0.5, 0.5, 0.4403], ["C", 0.6667, 0.8333, 0.4403], ["C", 0.5, 1.0, 0.4403], ["C", 0.6667, 0.3333, 0.4403], ["C", 0.8333, 0.6667, 0.4403], ["C", 0.8333, 0.1667, 0.4403], ["Si", 1.0, 0.5, 0.3969], ["Si", 0.1667, 0.8333, 0.3969], ["Si", 0.0, 0.0, 0.3969], ["Si", 0.1667, 0.3333, 0.3969], ["Si", 0.3333, 0.6667, 0.3969], ["Si", 0.3333, 0.1667, 0.3969], ["Si", 0.5, 0.5, 0.3969], ["Si", 0.6667, 0.8333, 0.3969], ["Si", 0.5, 1.0, 0.3969], ["Si", 0.6667, 0.3333, 0.3969], ["Si", 0.8333, 0.6667, 0.3969], ["Si", 0.8333, 0.1667, 0.3969], ["C", 0.1667, 0.6667, 0.3825], ["C", 0.3333, 0.0, 0.3825], ["C", 0.1667, 0.1667, 0.3825], ["C", 0.3333, 0.5, 0.3825], ["C", 0.5, 0.8333, 0.3825], ["C", 0.5, 0.3333, 0.3825], ["C", 0.6667, 0.6667, 0.3825], ["C", 0.8333, 0.0, 0.3825], ["C", 0.6667, 0.1667, 0.3825], ["C", 0.8333, 0.5, 0.3825], ["C", 0.0, 0.8333, 0.3825], ["C", 0.0, 0.3333, 0.3825], ["H", 0.1667, 0.6667, 0.358], ["H", 0.3333, 0.0, 0.358], ["H", 0.1667, 0.1667, 0.358], ["H", 0.3333, 0.5, 0.358], ["H", 0.5, 0.8333, 0.358], ["H", 0.5, 0.3333, 0.358], ["H", 0.6667, 0.6667, 0.358], ["H", 0.8333, 0.0, 0.358], ["H", 0.6667, 0.1667, 0.358], ["H", 0.8333, 0.5, 0.358], ["H", 0.0, 0.8333, 0.358], ["H", 0.0, 0.3333, 0.358], ["Si", 0.9988, 0.4985, 0.9995], ["Si", 0.1646, 0.8324, 0.0003], ["Si", 0.0004, 0.0003, 0.0003], ["Si", 0.1672, 0.3374, 0.0009], ["Si", 0.334, 0.6684, 0.0008], ["Si", 0.3332, 0.1697, 0.9986], ["Si", 0.5012, 0.5029, 0.9989], ["Si", 0.6679, 0.8336, 0.0008], ["Si", 0.5001, 0.9995, 0.9992], ["Si", 0.6677, 0.3358, 0.9986], ["Si", 0.8331, 0.667, 0.0002], ["Si", 0.8317, 0.1654, 0.0008], ["C", 0.1657, 0.6664, 0.0141], ["C", 0.3329, 0.0011, 0.013], ["C", 0.1669, 0.1684, 0.014], ["C", 0.335, 0.5023, 0.0143], ["C", 0.5007, 0.8346, 0.0145], ["C", 0.5003, 0.335, 0.0132], ["C", 0.6671, 0.6668, 0.0144], ["C", 0.8346, 0.0006, 0.0147], ["C", 0.6654, 0.1674, 0.0138], ["C", 0.8336, 0.5007, 0.0139], ["C", 0.9997, 0.8338, 0.0144], ["C", 0.9988, 0.333, 0.0146], ["Si", 0.1661, 0.6663, 0.0575], ["Si", 0.3335, 0.0004, 0.057], ["Si", 0.1667, 0.1669, 0.0574], ["Si", 0.334, 0.5004, 0.0576], ["Si", 0.5001, 0.8337, 0.0576], ["Si", 0.5, 0.3336, 0.0569], ["Si", 0.6665, 0.6662, 0.0575], ["Si", 0.8338, 0.0001, 0.0578], ["Si", 0.666, 0.1668, 0.0573], ["Si", 0.8331, 0.4998, 0.0573], ["Si", 0.9998, 0.8332, 0.0577], ["Si", 0.9995, 0.3331, 0.0577], ["C", 0.1667, 0.5, 0.072], ["C", 0.3333, 0.8333, 0.072], ["C", 0.1667, 1.0, 0.072], ["C", 0.3333, 0.3333, 0.072], ["C", 0.5, 0.6667, 0.072], ["C", 0.5, 0.1667, 0.072], ["C", 0.6667, 0.5, 0.072], ["C", 0.8333, 0.8333, 0.072], ["C", 0.6667, 1.0, 0.072], ["C", 0.8333, 0.3333, 0.072], ["C", 0.0, 0.6667, 0.072], ["C", 0.0, 0.1667, 0.072], ["Si", 0.1667, 0.5, 0.1153], ["Si", 0.3333, 0.8333, 0.1153], ["Si", 0.1667, 1.0, 0.1153], ["Si", 0.3333, 0.3333, 0.1153], ["Si", 0.5, 0.6667, 0.1153], ["Si", 0.5, 0.1667, 0.1153], ["Si", 0.6667, 0.5, 0.1153], ["Si", 0.8333, 0.8333, 0.1153], ["Si", 0.6667, 1.0, 0.1153], ["Si", 0.8333, 0.3333, 0.1153], ["Si", 0.0, 0.6667, 0.1153], ["Si", 0.0, 0.1667, 0.1153], ["C", 0.1667, 0.6667, 0.1298], ["C", 0.3333, 0.0, 0.1298], ["C", 0.1667, 0.1667, 0.1298], ["C", 0.3333, 0.5, 0.1298], ["C", 0.5, 0.8333, 0.1298], ["C", 0.5, 0.3333, 0.1298], ["C", 0.6667, 0.6667, 0.1298], ["C", 0.8333, 0.0, 0.1298], ["C", 0.6667, 0.1667, 0.1298], ["C", 0.8333, 0.5, 0.1298], ["C", 0.0, 0.8333, 0.1298], ["C", 0.0, 0.3333, 0.1298], ["Si", 0.1667, 0.6667, 0.173], ["Si", 0.3333, 0.0, 0.173], ["Si", 0.1667, 0.1667, 0.173], ["Si", 0.3333, 0.5, 0.173], ["Si", 0.5, 0.8333, 0.173], ["Si", 0.5, 0.3333, 0.173], ["Si", 0.6667, 0.6667, 0.173], ["Si", 0.8333, 0.0, 0.173], ["Si", 0.6667, 0.1667, 0.173], ["Si", 0.8333, 0.5, 0.173], ["Si", 0.0, 0.8333, 0.173], ["Si", 0.0, 0.3333, 0.173], ["C", 1.0, 0.5, 0.1873], ["C", 0.1667, 0.8333, 0.1873], ["C", 0.0, 0.0, 0.1873], ["C", 0.1667, 0.3333, 0.1873], ["C", 0.3333, 0.6667, 0.1873], ["C", 0.3333, 0.1667, 0.1873], ["C", 0.5, 0.5, 0.1873], ["C", 0.6667, 0.8333, 0.1873], ["C", 0.5, 1.0, 0.1873], ["C", 0.6667, 0.3333, 0.1873], ["C", 0.8333, 0.6667, 0.1873], ["C", 0.8333, 0.1667, 0.1873], ["Si", 1.0, 0.5, 0.2306], ["Si", 0.1667, 0.8333, 0.2306], ["Si", 0.0, 0.0, 0.2306], ["Si", 0.1667, 0.3333, 0.2306], ["Si", 0.3333, 0.6667, 0.2306], ["Si", 0.3333, 0.1667, 0.2306], ["Si", 0.5, 0.5, 0.2306], ["Si", 0.6667, 0.8333, 0.2306], ["Si", 0.5, 1.0, 0.2306], ["Si", 0.6667, 0.3333, 0.2306], ["Si", 0.8333, 0.6667, 0.2306], ["Si", 0.8333, 0.1667, 0.2306], ["C", 0.1667, 0.6667, 0.2451], ["C", 0.3333, 0.0, 0.2451], ["C", 0.1667, 0.1667, 0.2451], ["C", 0.3333, 0.5, 0.2451], ["C", 0.5, 0.8333, 0.2451], ["C", 0.5, 0.3333, 0.2451], ["C", 0.6667, 0.6667, 0.2451], ["C", 0.8333, 0.0, 0.2451], ["C", 0.6667, 0.1667, 0.2451], ["C", 0.8333, 0.5, 0.2451], ["C", 0.0, 0.8333, 0.2451], ["C", 0.0, 0.3333, 0.2451], ["H", 0.1667, 0.6667, 0.2696], ["H", 0.3333, 0.0, 0.2696], ["H", 0.1667, 0.1667, 0.2696], ["H", 0.3333, 0.5, 0.2696], ["H", 0.5, 0.8333, 0.2696], ["H", 0.5, 0.3333, 0.2696], ["H", 0.6667, 0.6667, 0.2696], ["H", 0.8333, 0.0, 0.2696], ["H", 0.6667, 0.1667, 0.2696], ["H", 0.8333, 0.5, 0.2696], ["H", 0.0, 0.8333, 0.2696], ["H", 0.0, 0.3333, 0.2696], ["O", 0.6685, 0.3404, 0.9609], ["O", 0.5505, 0.5847, 0.8981], ["O", 0.3091, 0.3572, 0.9088], ["Mg", 0.2698, 0.274, 0.8148], ["Zr", 0.6585, 0.4771, 0.8093], ["Zr", 0.3128, 0.9787, 0.6988], ["O", 0.529, 0.3733, 0.7206], ["O", 0.5089, 0.0716, 0.7206], ["Zr", 0.7084, 0.2728, 0.8679], ["Mg", 0.3169, 0.7173, 0.8624], ["Zr", 0.9684, 0.7221, 0.7533], ["O", 0.9144, 0.275, 0.7868], ["O", 0.9825, 0.2332, 0.8445], ["O", 0.694, 0.1104, 0.8402], ["O", 0.4976, 0.4816, 0.6675], ["O", 0.9371, 0.069, 0.7184], ["O", 0.1151, 0.7711, 0.903], ["O", 0.9974, 0.4867, 0.6636], ["O", 0.2757, 0.1777, 0.8566], ["Zr", 0.0853, 0.0613, 0.7508], ["Zr", 0.2298, 0.9789, 0.8731], ["O", 0.339, 0.7511, 0.8107], ["O", 0.8232, 0.6785, 0.6658], ["Mg", 0.9633, 0.8516, 0.8114], ["Mg", 0.9569, 0.0851, 0.8769], ["Zr", 0.8451, 0.8715, 0.6954], ["O", 0.4868, 0.9955, 0.6657], ["O", 0.3344, 0.6729, 0.9631], ["O", 0.5819, 0.3333, 0.9024], ["O", 0.8237, 0.1578, 0.9631], ["O", 0.7051, 0.1652, 0.9105], ["O", 0.8705, 0.921, 0.7726], ["Zr", 0.8653, 0.0728, 0.8076], ["Zr", 0.1629, 0.1908, 0.9347], ["Zr", 0.9887, 0.8222, 0.9319], ["O", 0.8376, 0.1633, 0.6646], ["O", 0.5205, 0.7466, 0.8483], ["O", 0.8949, 0.5493, 0.7194], ["Zr", 0.0124, 0.2639, 0.6987], ["Mg", 0.6753, 0.5123, 0.934], ["O", 0.4988, 0.9955, 0.961], ["O", 0.6739, 0.8409, 0.9637], ["O", 0.1553, 0.8242, 0.9621], ["O", 0.1717, 0.8204, 0.6657], ["O", 0.0235, 0.8823, 0.719], ["Zr", 0.7107, 0.5089, 0.6969], ["O", 0.0609, 0.8304, 0.8476], ["O", 0.4633, 0.4707, 0.8355], ["O", 0.2549, 0.6165, 0.9054], ["Zr", 0.5054, 0.9624, 0.8189], ["O", 0.9944, 0.4849, 0.9621], ["O", 0.227, 0.4415, 0.8094], ["O", 0.6656, 0.8977, 0.7199], ["O", 0.8453, 0.4361, 0.8357], ["Zr", 0.4942, 0.2109, 0.7583], ["O", 0.3262, 0.1511, 0.6663], ["Zr", 0.8999, 0.3953, 0.7531], ["O", 0.1866, 0.2772, 0.7248], ["O", 0.6032, 0.6195, 0.7889], ["O", 0.8161, 0.2354, 0.7199], ["O", 0.3284, 0.1757, 0.9607], ["Zr", 0.3024, 0.8111, 0.9299], ["O", 0.8357, 0.6703, 0.9624], ["O", 0.3546, 0.0099, 0.9121], ["Zr", 0.9481, 0.6259, 0.8667], ["O", 0.6839, 0.8592, 0.6646], ["O", 0.0842, 0.0141, 0.9039], ["O", 0.112, 0.9013, 0.7753], ["Zr", 0.9102, 0.329, 0.9302], ["Zr", 0.6611, 0.0522, 0.6971], ["O", 0.4504, 0.0405, 0.7844], ["O", 0.7037, 0.3631, 0.7705], ["O", 0.2963, 0.1186, 0.7283], ["O", 0.3745, 0.928, 0.8562], ["Zr", 0.6961, 0.7536, 0.8694], ["O", 0.2339, 0.793, 0.7244], ["O", 0.8623, 0.9326, 0.8403], ["O", 0.4311, 0.6902, 0.7619], ["O", 0.7417, 0.69, 0.7255], ["O", 0.6771, 0.351, 0.6661], ["O", 0.0053, 0.2236, 0.9127], ["O", 0.1716, 0.3451, 0.9633], ["O", 0.3107, 0.6539, 0.6664], ["Zr", 0.4522, 0.3668, 0.8743], ["O", 0.056, 0.5881, 0.7711], ["O", 0.5063, 0.5144, 0.9611], ["O", 0.7565, 0.6223, 0.8472], ["O", 0.0871, 0.4555, 0.7207], ["Mg", 0.5115, 0.1741, 0.9358], ["O", 0.9954, 0.9967, 0.6635], ["Zr", 0.0355, 0.4182, 0.8239], ["Zr", 0.679, 0.9747, 0.9312], ["Zr", 0.425, 0.6156, 0.808], ["O", 0.5684, 0.3031, 0.8433], ["O", 0.8529, 0.6529, 0.7907], ["Zr", 0.3913, 0.5695, 0.9273], ["O", 0.8801, 0.4365, 0.8952], ["O", 0.0866, 0.1371, 0.7937], ["O", 0.4936, 0.8188, 0.9147], ["O", 0.0101, 0.999, 0.9621], ["O", 0.6521, 0.9275, 0.7931], ["O", 0.1758, 0.3239, 0.6654], ["O", 0.7839, 0.9249, 0.8992], ["Mg", 0.2739, 0.7422, 0.7677], ["Zr", 0.1463, 0.6257, 0.6928], ["O", 0.434, 0.3075, 0.7872], ["Zr", 0.6498, 0.7852, 0.7587], ["Zr", 0.345, 0.3101, 0.6968], ["O", 0.8387, 0.6875, 0.9023], ["O", 0.1132, 0.5904, 0.8514]]}, "definitions": "The barrier for holes is the channel's valence edge less the insulator's, and that for electrons is the insulator's conduction edge less the channel's. By our own rule, the glass's valence edge passes over one filled level for every 20 anions, which in oxides usually puts it 0.2 to 0.7 eV under the highest, and with nitrogen can put it further. Its conduction edge passes over up to as many empty levels that are spread over fewer than ten atoms.", "run_times": ["r²SCAN and HSE06 on the channel's crystal (8 atoms): 8 s on 16 vCPUs (Intel Xeon).", "melt, quench and vibrations of the glass with PET-MAD, 6 runs (98 atoms): 1,348 to 2,539 s each on 4 vCPUs (AMD EPYC).", "r²SCAN relaxation of the glass in the DFT code, 6 runs (98 atoms): 128 to 372 s each on 16 vCPUs (AMD EPYC, Intel Xeon).", "levels of the glass in the DFT code, once with HSE06 and twice with dielectric-dependent PBE0, 6 runs (98 atoms): 221 to 658 s each on 16 vCPUs (AMD EPYC, Intel Xeon).", "melt and quench of the insulator on the channel with PET-MAD, 10 runs (278 atoms): 1,064 to 1,774 s each on 16 vCPUs (AMD EPYC).", "r²SCAN relaxation of the stack in the DFT code, 10 runs (374 atoms): 166 to 396 s each on 16 vCPUs (AMD EPYC, Intel Xeon)."]}